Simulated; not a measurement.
{"formula": "ZrGeSe3S", "space_group": "Cmc2_1", "property": "band gap under pressure", "method": {"name": "r²SCAN+rVV10, from cells of slightly less and more volume with the shape and atoms relaxed, at 0 K", "program": "dft", "known_error": "In our tests of r²SCAN on nine mostly stiff crystals without moments, the gap's dE/d ln V was on average 1.0 eV from the measured one and its dE/dP 7 meV per GPa, though a soft crystal's error per GPa can be many times that."}, "notes": ["Its molecules, chains or layers are only weakly bound to one another, so the modulus, and any slope per GPa, is rough."], "caution": "The crystal's structure or ground state is in some doubt; see the notes after the results.", "values": {"gap_slope_with_pressure_meV_per_GPa": -65.5, "gap_slope_with_log_volume_eV": 1.8, "least_direct_gap_slope_with_log_volume_eV": 2.42, "hydrostatic_bulk_modulus_GPa": 27.4}, "structure": {"cell": {"a": 3.7, "b": 14.891, "c": 10.46}, "sites": [["Zr", "4a", 0, 0.1506, 0], ["Ge", "4a", 0, 0.2769, 0.2042], ["Se", "4a", 0, 0.1158, 0.7324], ["Se", "4a", 0, 0.2228, 0.4255], ["Se", "4a", 0, 0.4842, 0.4804], ["S", "4a", 0, 0.4042, 0.6603]], "relaxed_in": "r²SCAN+rVV10", "starting_structure": "a calculated one from the Open Quantum Materials Database"}, "ground_state": {"method": "r²SCAN+rVV10", "program": "dft", "energy_above_hull_meV_per_atom": 52, "band_gap_eV": 0.88, "magnetic_order": "none"}, "notes_on_the_results": {"notes": ["With 2% less and more volume (steps of 0.02 in ln V), and the shape and atoms relaxed, the pressure changes by +0.60 and −0.49 GPa, which is a bulk modulus of 27.4 GPa. Each 1% of volume changes a by 0.11%, b by 0.70% and c by 0.19%.", "The r²SCAN+rVV10 gap changes by −36 meV when squeezed and by +36 meV when stretched, so dE/d ln V is 1.80 eV and dE/dP is −65.5 meV per GPa.", "The least direct gap changes by −49 meV when squeezed and by +48 meV when stretched, so its dE/d ln V is 2.42 eV and its dE/dP is −88.4 meV per GPa.", "The remaining notes are on the crystal's structure and ground state.", "At its size, the gap in r²SCAN+rVV10 is typically 20 to 40% too narrow, by our tests, and can be under half the real one."]}, "run_times": {"this_property": ["r²SCAN+rVV10 relaxation in a fixed cell, 6 runs (12 atoms, 144 k-points): from 30 s (3 steps) to 2.2 min (6 steps) on 16 vCPUs, summing to 6.9 min.", "r²SCAN+rVV10 single point with band energies, 3 runs (12 atoms): from 12 s (96 k-points, bands at 27 k-points) to 32 s (80 k-points, bands at 55 k-points) on 16 vCPUs (AMD EPYC), summing to 57 s.", "Together these used 2.1 vCPU-hours."]}}